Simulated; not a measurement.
{"formula": "V5Ir", "space_group": "Cmmm", "property": "relaxed structure and formation energy", "method": {"name": "r²SCAN", "program": "dft", "known_error": "On alloys and other crystals with few anions or none in our tests, it missed measured formation enthalpies by 0.05 eV per atom and volumes by 1.5% on average. Its competing phases and elements may have used one too. Put on one zero, their energies agreed within 0.13 meV per atom in nine of ten, but about one magnetic run in fifty ended in another state."}, "notes": ["A learned potential took the relaxation's first steps, and DFT finished it. No distortion of lower symmetry was looked for, except any that an order of spins or orbitals brings, so the crystal may be unstable against one.", "The values with spin–orbit coupling rest on a further run, with no atom moved. All the others leave it out.", "The hull is built from a list of measured and predicted phases of these elements, in the same method. Most of those were relaxed by a learned potential and then loosely by DFT, which in a few left the potential's cell as it was.", "In our tests the cohesive energies of 22 transition metals missed by 0.4 eV per atom on average, and a compound carries its elements' errors in proportion.", "The states at the Fermi level are averaged over about 0.1 eV.", "A label such as V1 counts that element's sites, in the structure's order.", "The formation energy is relative to bcc V and fcc Ir.", "Our list of phases has no other structure of this formula, so none was compared."], "structure": {"cell": {"a": 4.297, "b": 12.512, "c": 2.956}, "sites": [["V", "2a", 0, 0, 0], ["V", "4i", 0, 0.3294, 0], ["V", "4j", 0, 0.1658, 0.5], ["Ir", "2c", 0.5, 0, 0.5]], "relaxed_in": "r²SCAN", "before_relaxation": {"source": "a calculated one from the Alexandria database", "space_group": "Cmmm", "cell": {"a": 4.321, "b": 12.585, "c": 2.978}, "sites": [["V", "2a", 0, 0, 0], ["V", "4i", 0, 0.3292, 0], ["V", "4j", 0, 0.1658, 0.5], ["Ir", "2c", 0.5, 0, 0.5]]}}, "values": {"formation_energy_eV_per_atom": -0.354, "energy_above_hull_meV_per_atom": 40, "cohesive_energy_eV_per_atom": 5.43, "band_gap_eV": 0.0, "states_at_fermi_level_per_eV_per_atom": 0.68, "unenhanced_sommerfeld_coefficient_mJ_per_K2_per_mol_of_atoms": 1.61, "density_g_per_cm3": 9.34, "volume_Å3_per_atom": 13.24, "magnetic_order": "none", "formation_energy_with_spin_orbit_eV_per_atom": -0.358, "band_gap_with_spin_orbit_eV": 0.0, "states_at_fermi_level_with_spin_orbit_per_eV_per_atom": 0.68, "dimensions_of_bonding": 3, "is_polar": false, "nearest_neighbours_Å": {"V–V": 2.52, "V–Ir": 2.6}, "neighbours": {"V1": "10 V (4 at 2.55, 2 at 2.96 and 4 at 3.03 Å) and 4 Ir at 2.61 Å", "V2": "12 V (6 at 2.52 to 2.61 and 6 at 2.93 to 3.03 Å) and 2 Ir at 2.60 Å", "V3": "12 V (8 at 2.52 to 2.61 and 4 at 2.96 to 3.01 Å) and 2 Ir at 2.99 Å", "Ir": "12 V (4 at 2.60, 4 at 2.61 and 4 at 2.99 Å) and 2 Ir at 2.96 Å"}, "lowest_mixture_of_other_formulas": [{"formula": "V7Ir", "space_group": "I4/mmm", "share_of_atoms": 0.667, "formation_energy_eV_per_atom": -0.31, "structure_is_from": "Alexandria"}, {"formula": "V3Ir", "space_group": "Pm-3n", "share_of_atoms": 0.333, "formation_energy_eV_per_atom": -0.563, "structure_is_from": "the Materials Project"}], "energy_above_that_mixture_meV_per_atom": 40}, "notes_on_the_results": {"notes": ["The relaxed crystal is itself among the listed phases, one from Alexandria.", "No lower state came from starting with parallel or opposed spins."]}, "run_times": {"relaxation_and_ground_state": ["The learned potential PET-OMat, first guess at the structure, which DFT may not use (6 atoms): 9 s on 4 vCPUs (Intel Xeon).", "r²SCAN single point, 15 runs: from 6 s (6 atoms, 384 k-points, light settings) to 26 s (12 atoms, 192 k-points, spin-polarised, light settings) on 4 vCPUs (AMD EPYC), summing to 3.3 min.", "r²SCAN single point (12 atoms, 192 k-points, spin-polarised, light settings): 8 s on 16 vCPUs (AMD EPYC).", "r²SCAN relaxation (6 atoms, 486 k-points, 7 steps): 14 s on 4 vCPUs (AMD EPYC).", "r²SCAN relaxation (6 atoms, 1,056 k-points, 4 steps): 8 s on 16 vCPUs (AMD EPYC).", "r²SCAN single point with band energies (6 atoms, 560 k-points, bands at 432 k-points): 7 s on 16 vCPUs (AMD EPYC).", "r²SCAN single point with density of states (6 atoms, 256 k-points, 2,048-point k-mesh for the density of states): 12 s on 4 vCPUs (AMD EPYC).", "r²SCAN+SOC single point with density of states (6 atoms, 256 k-points, 2,048-point k-mesh for the density of states): 15 s on 16 vCPUs (AMD EPYC).", "Together these used 26 vCPU-minutes."]}}